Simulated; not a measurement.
{"formula": "KPbCl3", "space_group": "Cmcm", "property": "orbital make-up of the electronic states", "method": {"name": "r²SCAN+rVV10, with Löwdin's projections of the states", "program": "our DFT code", "known_error": "In our tests on 61 crystals, our DFT code and VASP agreed within 0.05 eV on a centre and 1 point on a share nine times in ten, but another choice of orbitals often changes a share by 10 to 60% of itself, and typically moves a centre by 0.1 eV, or by 0.3 for an early metal's d and 0.7 for a metal's p."}, "notes": ["Our DFT code projects the states on free atoms' orbitals, made orthogonal by Löwdin's method, and our own script averages over energy, so counts and shares are approximate.", "A shell's centre is the mean energy of the middle 80% of its filled states, over all its element's atoms, and its marks are the means around their 10% and 90% points. Its count includes its share of the bonds, so a formally empty shell has one too.", "Energies are from the valence-band top, and states are counted down to −17 eV. A shell may have gaps between its marks, so its centre is a mean and needn't be a level. Weight in a distant band can pull a mark far out, and the centre too.", "The shares of the highest filled and the lowest empty state are means over any states that are degenerate with them. Those within 0.3 eV can differ, since a flatter band nearby can outweigh that state.", "The rest of the states lies in shells that aren't named, such as most elements' outer s, or in no orbital, as between the atoms. Most metals' empty p shells aren't projected on, so their neighbours' counts and shares take in part of that weight.", "These states are calculated without spin–orbit coupling, which would split Pb 6p.", "The remaining notes are on the crystal's structure and ground state.", "Without spin–orbit coupling, the gap in r²SCAN+rVV10 of a halide of Tl or Pb is typically about 10% too narrow.", "With spin–orbit coupling a gap in r²SCAN+rVV10 is usually too narrow, so it needn't be nearer the real one than the gap without."], "structure": {"cell": {"a": 4.179, "b": 13.52, "c": 10.459}, "sites": [["K", "4c", 0, 0.2496, 0.25], ["Pb", "4a", 0, 0, 0], ["Cl", "4c", 0, 0.9173, 0.25], ["Cl", "8f", 0, 0.3583, 0.561]], "relaxed_in": "r²SCAN+rVV10", "starting_structure": "a calculated one from the Open Quantum Materials Database"}, "values": {"filled_shells": {"K 3p": {"electrons_per_atom": 6.0, "centre_eV": -12.05, "lower_mark_eV": -12.1, "upper_mark_eV": -12.0}, "Pb 6s": {"electrons_per_atom": 2.0, "centre_eV": -5.99, "lower_mark_eV": -7.8, "upper_mark_eV": -0.5}, "Pb 6p": {"electrons_per_atom": 1.3, "centre_eV": null, "lower_mark_eV": null, "upper_mark_eV": -2.2}, "Cl 3p": {"electrons_per_atom": 5.6, "centre_eV": -1.92, "lower_mark_eV": -3.1, "upper_mark_eV": -1.0}}, "shares_within_0.3_eV_of_the_valence_band_top_percent": {"Cl 3p": 76, "Pb 6s": 23, "Pb 6p": 1, "the rest": 1}, "shares_within_0.3_eV_of_the_conduction_band_bottom_percent": {"Pb 6p": 75, "Cl 3p": 7, "the rest": 18}, "shares_of_the_highest_filled_state_percent": {"Cl 3p": 76, "Pb 6s": 23, "the rest": 1}, "shares_of_the_lowest_empty_state_percent": {"Pb 6p": 70, "Cl 3p": 5, "the rest": 25}}, "ground_state": {"method": "r²SCAN+rVV10", "program": "our DFT code", "energy_above_hull_meV_per_atom": 26, "magnetic_order": "none"}, "notes_on_the_results": {"notes": ["Part of Pb 6p lies far down, among the s bands, which pull its lower mark down to −14.2 eV, and can pull its centre too, which comes out at −4.50 eV, so neither is given as a value.", "The highest energy at which K 3p holds most of the states is −11.98 eV, and the next band begins 4.65 eV above that."]}, "run_times": {"this_property": ["Our DFT code, r²SCAN+rVV10 single point with density of states (10 atoms, 147 k-points, 1,176-point k-mesh for the density of states): 32 s on 16 vCPUs (Intel Xeon)."]}}